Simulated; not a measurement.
{"material": "amorphous SiO₂/largely crystalline HfO₂ with an oxide layer of 75% Zr and 25% B", "family": "dipole layers between amorphous silica and largely crystalline hafnia", "design": {"dopant": "B", "codopant": "Zr", "share": 75}, "added_cations_1e14_per_cm2": {"B": 1.81, "Zr": 5.44}, "method": "Learned potentials made this structure. NEP89 quenched the two films, and PET-MAD relaxed them, and then, with every mass set to 25 u, melted the middle of the stack at 5000 K, held it at 3200 K for 4.5 ps, cooled it to 1400 K in 9 ps and then to 100 K, and relaxed it. r²SCAN at 500 eV (PAW, Γ point, dipole correction) then relaxed it for up to 12 steps, towards 0.12 eV/Å. Atoms tagged 0 stayed where the potentials put them, and those tagged 2 moved as one body. The undoped stacks' and crystalline oxides' values were calculated beforehand in the DFT code, with the same PAW files. A threshold shift is the vacuum step of a blank, which is the same stack with a layer of HfO₂, less this stack's.", "check_against_measurements": "This method missed its check: for six elements, differences between mean shifts were 0.32 V off, where 0.25 was allowed and predicting no change gives 0.44. That supports a large change's direction, and not its size. The other quantities are unchecked. No measured shift was compared for B. No measured shift was compared for Zr.", "limits": "There is no silicon channel, gate metal or fixed charge, and the layer was put at the interface by hand. The potentials have no explicit long-range electrostatics. PET-MAD's energies favour large dipoles more than r²SCAN's do, so it probably exaggerates differences between layers. The slab's free faces can set its gap. The melt's height is fixed by an assumed volume for each oxide, which the added thickness mostly repeats.", "note": "This is one small glass. Its step scatters from glass to glass by 0.6 to 1.2 V, depending on the layer, so only the mean of many is a prediction. A state's shares are as the DFT code divides it among the atoms, and another division would give other shares.", "zero_of_the_shifts": "The blank only adds HfO₂ to HfO₂, which should shift nothing, yet its vacuum step lies 0.26 ± 0.05 V from that of the stack with no layer, for an unknown cause. So the zero of these shifts is unsure by about that much, and those from the blank were mostly more negative than the measured ones. This layer's mean shift is negative from the blank and positive from the stack with no layer, so the calculation doesn't show which way it moves a threshold.", "threshold_shift_of_all_cells_V": {"mean": -0.106, "standard_error": 0.074, "cells": 128, "mean_from_the_stack_with_no_layer": 0.158}, "r2SCAN": {"vacuum_step_hafnia_less_silica_eV": -2.298, "slab_gap_eV": 3.898, "highest_filled_state_shares": {"Si": 0.0, "O": 0.95, "Hf": 0.01, "Zr": 0.03, "B": 0.0}, "lowest_empty_state_shares": {"Si": 0.01, "O": 0.37, "Hf": 0.2, "Zr": 0.42, "B": 0.0}, "threshold_shift_V": 0.381, "largest_force_left_eV_per_angstrom": 0.095, "dopants": {"B": {"effective_coordination_number": 2.99, "oxygen_bond_angstrom": 1.375, "share_of_its_oxygens_on_Si": 0.17, "share_of_its_oxygens_on_Hf": 0.67}, "Zr": {"effective_coordination_number": 4.79, "oxygen_bond_angstrom": 2.037, "share_of_its_oxygens_on_Si": 0.35, "share_of_its_oxygens_on_Hf": 0.57}}, "Si_O_Si_bridges": 43, "oxygens_on_one_Si": 10, "O_O_bonds": 0}, "structure_from_the_learned_potentials": {"cell_angstrom": [10.5, 10.5, 29.0], "elements": "Si Si O O Si O Si O O O O O Si O O O Si O O O O Si O O Si O O O O O Si O O O O O O Si O O Si O O O Si O O O O O O Si O Si O O O Si O Si Si O Si Si Si Si Si O Si O Si O O O O Hf O Hf O O Hf O O Hf Hf Hf O Hf Hf O Hf O O O O O O O O Hf Hf O O O Hf Hf O Hf O O O O O Hf O O Hf Hf O O O Hf O O O O O Hf O O O Hf Hf O O O O Hf Hf Hf O O O O Zr O O B O O Zr O O O O O O Zr Zr O O O Zr B O Zr O", "tags": "11101100101010010100111100111001100011101110011100100000011110100000011022212222111112112111122221212221221222112112221111211121112221221121212111111111111111111111111", "positions_angstrom": [[9.37, 6.633, 14.064], [1.392, 4.811, 14.861], [9.493, 7.647, 9.985], [8.092, 8.083, 7.728], [9.176, 2.48, 9.261], [9.614, 7.359, 12.669], [3.524, 4.917, 7.754], [3.116, 3.634, 6.809], [7.927, 5.859, 14.243], [4.098, 6.416, 5.262], [4.394, 3.108, 11.499], [0.769, 2.7, 5.833], [3.268, 9.932, 9.837], [2.774, 8.664, 6.232], [2.64, 6.227, 7.395], [7.925, 1.486, 9.302], [5.498, 5.743, 5.894], [1.742, 2.635, 11.085], [1.29, 6.825, 5.306], [4.812, 10.078, 5.826], [1.799, 0.103, 9.959], [4.463, 4.44, 10.554], [0.965, 3.968, 16.191], [4.077, 0.334, 10.903], [6.309, 0.128, 6.02], [5.06, 5.32, 7.4], [7.69, 6.347, 11.276], [4.005, 5.832, 11.251], [3.485, 4.372, 9.26], [6.863, 2.955, 7.463], [2.055, 2.389, 6.789], [5.389, 1.937, 9.509], [3.487, 8.37, 10.238], [10.346, 6.828, 7.647], [1.585, 2.335, 8.347], [8.13, 5.674, 8.741], [1.082, 1.497, 13.359], [8.793, 3.044, 11.975], [5.293, 5.424, 14.273], [6.619, 6.899, 5.838], [1.155, 2.91, 12.606], [10.26, 1.496, 9.887], [5.783, 7.091, 9.799], [3.594, 10.123, 8.261], [2.75, 7.057, 6.001], [0.061, 5.631, 14.438], [6.038, 4.548, 10.103], [8.796, 1.471, 12.337], [6.418, 1.572, 5.261], [9.166, 7.465, 5.406], [8.817, 3.562, 10.415], [3.431, 10.082, 6.654], [10.021, 4.987, 5.896], [7.791, 7.989, 6.121], [2.642, 0.963, 6.291], [6.151, 4.342, 5.287], [6.517, 0.387, 7.605], [4.574, 7.341, 10.908], [9.241, 7.523, 15.49], [1.336, 1.654, 9.822], [5.02, 1.632, 11.079], [9.66, 3.036, 7.816], [6.922, 5.878, 9.914], [9.029, 7.041, 8.567], [10.364, 6.546, 6.036], [6.956, 3.012, 5.83], [6.589, 1.735, 8.49], [8.534, 3.008, 5.434], [9.867, 3.431, 6.241], [2.54, 5.901, 15.236], [8.655, 7.663, 11.381], [7.341, 9.453, 5.568], [6.073, 7.463, 23.733], [8.465, 9.212, 21.726], [3.266, 0.462, 23.681], [8.581, 9.014, 19.507], [5.744, 2.213, 21.922], [9.882, 0.459, 22.211], [6.072, 0.464, 23.733], [3.216, 9.214, 21.724], [2.917, 9.817, 16.402], [10.219, 9.052, 18.231], [9.348, 0.355, 16.476], [3.432, 2.196, 19.379], [8.241, 2.416, 19.665], [7.217, 9.212, 23.311], [9.735, 7.33, 20.035], [0.651, 7.236, 18.399], [4.631, 7.463, 22.206], [2.126, 10.185, 18.442], [3.429, 9.204, 19.596], [1.809, 9.425, 14.761], [7.014, 5.708, 17.991], [5.744, 5.712, 21.921], [3.215, 2.214, 21.724], [0.824, 0.46, 23.737], [3.215, 5.716, 21.724], [7.927, 3.847, 15.866], [8.514, 3.964, 23.685], [8.208, 5.628, 19.654], [1.969, 5.71, 23.311], [6.073, 3.964, 23.735], [0.494, 9.212, 21.923], [1.376, 0.81, 16.398], [7.218, 5.712, 23.312], [1.968, 2.211, 23.311], [7.005, 1.594, 18.34], [7.218, 2.212, 23.312], [0.823, 3.961, 23.739], [3.264, 3.963, 23.68], [4.092, 3.965, 20.015], [4.599, 7.512, 20.092], [8.465, 2.214, 21.727], [3.411, 5.847, 19.528], [6.618, 7.396, 16.157], [3.265, 7.463, 23.682], [9.881, 7.46, 22.212], [4.632, 3.964, 22.207], [4.301, 0.509, 20.088], [9.446, 2.43, 17.91], [4.218, 0.667, 15.824], [0.418, 3.885, 18.097], [0.493, 5.711, 21.925], [7.239, 0.607, 15.114], [1.889, 7.631, 16.807], [7.209, 7.484, 19.749], [0.492, 2.211, 21.926], [7.978, 9.24, 15.717], [7.148, 3.99, 19.97], [9.416, 0.472, 19.908], [0.825, 7.461, 23.736], [1.97, 9.21, 23.31], [9.881, 3.96, 22.212], [1.623, 5.334, 18.738], [8.514, 7.463, 23.686], [8.514, 0.461, 23.684], [9.634, 5.726, 17.86], [5.854, 7.524, 18.131], [4.632, 0.464, 22.208], [0.248, 0.582, 18.041], [5.743, 9.214, 21.921], [4.431, 9.024, 17.861], [8.465, 5.715, 21.726], [1.454, 2.305, 18.882], [7.735, 1.873, 16.558], [6.767, 8.865, 14.12], [1.963, 3.94, 13.608], [4.645, 1.851, 16.352], [9.228, 9.786, 14.085], [5.642, 2.614, 15.73], [0.405, 0.221, 14.658], [9.726, 4.012, 19.979], [4.388, 6.175, 17.907], [4.132, 2.254, 17.569], [7.472, 3.654, 12.679], [3.783, 7.917, 15.45], [4.987, 7.886, 12.364], [7.57, 10.495, 12.88], [6.507, 3.963, 14.316], [10.197, 3.628, 12.544], [7.915, 9.067, 11.545], [6.081, 1.179, 12.175], [5.39, 7.413, 14.25], [2.724, 7.094, 15.841], [7.501, 9.137, 17.807], [8.108, 5.868, 16.378], [2.088, 7.622, 19.67]]}, "structure_after_r2SCAN": {"cell_angstrom": [10.5, 10.5, 29.0], "elements": "Si Si O O Si O Si O O O O O Si O O O Si O O O O Si O O Si O O O O O Si O O O O O O Si O O Si O O O Si O O O O O O Si O Si O O O Si O Si Si O Si Si Si Si Si O Si O Si O O O O Hf O Hf O O Hf O O Hf Hf Hf O Hf Hf O Hf O O O O O O O O Hf Hf O O O Hf Hf O Hf O O O O O Hf O O Hf Hf O O O Hf O O O O O Hf O O O Hf Hf O O O O Hf Hf Hf O O O O Zr O O B O O Zr O O O O O O Zr Zr O O O Zr B O Zr O", "tags": "11101100101010010100111100111001100011101110011100100000011110100000011022212222111112112111122221212221221222112112221111211121112221221121212111111111111111111111111", "positions_angstrom": [[9.716, 6.812, 13.959], [1.779, 5.05, 14.705], [9.55, 7.696, 9.933], [8.092, 8.083, 7.728], [9.225, 2.473, 9.26], [9.781, 7.515, 12.545], [3.524, 4.917, 7.754], [3.116, 3.634, 6.809], [8.327, 5.958, 14.19], [4.098, 6.416, 5.262], [4.422, 3.116, 11.49], [0.769, 2.7, 5.833], [3.329, 9.954, 9.853], [2.774, 8.664, 6.232], [2.64, 6.227, 7.395], [7.899, 1.581, 9.372], [5.498, 5.743, 5.894], [1.748, 2.737, 11.0], [1.29, 6.825, 5.306], [4.812, 10.078, 5.826], [1.885, 0.154, 10.044], [4.507, 4.465, 10.565], [1.353, 4.244, 16.055], [4.206, 0.311, 10.913], [6.309, 0.128, 6.02], [5.06, 5.32, 7.4], [7.74, 6.465, 11.266], [4.067, 5.866, 11.273], [3.525, 4.406, 9.275], [6.863, 2.955, 7.463], [2.055, 2.389, 6.789], [5.362, 1.967, 9.469], [3.514, 8.385, 10.252], [10.346, 6.828, 7.647], [1.585, 2.335, 8.347], [8.13, 5.674, 8.741], [1.353, 1.703, 13.341], [9.027, 3.179, 11.959], [5.642, 5.622, 14.211], [6.619, 6.899, 5.838], [1.352, 3.092, 12.55], [10.28, 1.413, 9.829], [5.807, 7.105, 9.763], [3.594, 10.123, 8.261], [2.75, 7.057, 6.001], [0.502, 5.927, 14.26], [6.098, 4.575, 10.167], [9.058, 1.614, 12.334], [6.418, 1.572, 5.261], [9.166, 7.465, 5.406], [9.065, 3.621, 10.392], [3.431, 10.082, 6.654], [10.021, 4.987, 5.896], [7.791, 7.989, 6.121], [2.642, 0.963, 6.291], [6.151, 4.342, 5.287], [6.517, 0.387, 7.605], [4.623, 7.367, 10.885], [9.597, 7.7, 15.385], [1.351, 1.665, 9.813], [5.086, 1.661, 11.055], [9.66, 3.036, 7.816], [6.955, 5.916, 9.926], [9.029, 7.041, 8.567], [10.364, 6.546, 6.036], [6.956, 3.012, 5.83], [6.589, 1.735, 8.49], [8.534, 3.008, 5.434], [9.867, 3.431, 6.241], [2.951, 6.12, 15.076], [8.733, 7.771, 11.323], [7.341, 9.453, 5.568], [6.584, 7.73, 23.615], [8.977, 9.479, 21.608], [3.777, 0.73, 23.562], [9.04, 9.27, 19.392], [6.256, 2.48, 21.804], [10.394, 0.726, 22.093], [6.584, 0.73, 23.615], [3.727, 9.481, 21.606], [3.301, 10.042, 16.264], [10.655, 9.287, 18.112], [9.733, 0.553, 16.367], [3.892, 2.454, 19.273], [8.739, 2.664, 19.555], [7.728, 9.479, 23.192], [10.213, 7.589, 19.934], [1.098, 7.471, 18.305], [5.142, 7.73, 22.088], [2.553, 10.421, 18.327], [3.89, 9.472, 19.457], [2.164, 9.61, 14.656], [7.44, 5.963, 17.943], [6.256, 5.979, 21.803], [3.726, 2.481, 21.606], [1.335, 0.727, 23.618], [3.726, 5.983, 21.606], [8.305, 4.046, 15.863], [9.025, 4.231, 23.567], [8.684, 5.886, 19.555], [2.48, 5.977, 23.193], [6.584, 4.231, 23.617], [1.005, 9.478, 21.805], [1.761, 1.009, 16.257], [7.729, 5.979, 23.194], [2.48, 2.478, 23.193], [7.481, 1.784, 18.288], [7.729, 2.479, 23.194], [1.334, 4.228, 23.621], [3.775, 4.23, 23.561], [4.566, 4.225, 19.889], [5.08, 7.779, 19.968], [8.976, 2.481, 21.609], [3.865, 6.102, 19.401], [7.014, 7.585, 16.061], [3.776, 7.73, 23.564], [10.392, 7.728, 22.094], [5.143, 4.231, 22.089], [4.764, 0.768, 19.974], [9.902, 2.665, 17.779], [4.586, 0.897, 15.669], [0.873, 4.126, 17.977], [1.004, 5.978, 21.806], [7.567, 0.781, 15.056], [2.252, 7.816, 16.677], [7.689, 7.741, 19.68], [1.004, 2.478, 21.808], [8.309, 9.415, 15.605], [7.649, 4.234, 19.873], [9.902, 0.728, 19.804], [1.336, 7.728, 23.618], [2.481, 9.476, 23.192], [10.392, 4.227, 22.094], [2.081, 5.574, 18.616], [9.026, 7.73, 23.568], [9.026, 0.728, 23.566], [10.065, 5.962, 17.77], [6.304, 7.775, 18.053], [5.144, 0.731, 22.09], [0.688, 0.823, 17.905], [6.255, 9.481, 21.802], [4.862, 9.269, 17.726], [8.976, 5.982, 21.608], [1.915, 2.554, 18.756], [8.141, 2.051, 16.478], [7.04, 9.058, 14.041], [2.256, 4.136, 13.449], [5.034, 2.052, 16.232], [9.514, 9.924, 13.98], [6.047, 2.81, 15.655], [0.704, 0.349, 14.558], [10.221, 4.263, 19.866], [4.824, 6.43, 17.784], [4.521, 2.444, 17.45], [7.674, 3.768, 12.61], [4.146, 8.148, 15.365], [5.133, 7.959, 12.298], [7.78, 10.661, 12.79], [6.875, 4.189, 14.296], [10.386, 3.806, 12.593], [8.03, 9.196, 11.48], [6.248, 1.264, 12.078], [5.685, 7.597, 14.142], [3.092, 7.307, 15.712], [7.915, 9.356, 17.717], [8.511, 6.07, 16.313], [2.561, 7.874, 19.54]]}, "run_times": ["melt and quench of 2 cells with the learned potential PET-MAD, 64 runs (167 atoms): 2,121 to 6,222 s each on 4 vCPUs (AMD EPYC, Intel Xeon).", "r²SCAN relaxation, 128 runs (167 atoms): 126 to 1,137 s each on 16 vCPUs (AMD EPYC, Intel Xeon).", "HSE06 single point, 4 runs (167 atoms): 639 to 1,405 s each on 16 vCPUs (AMD EPYC, Intel Xeon)."]}